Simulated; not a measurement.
{"formula": "RbMgBO3", "space_group": "P2_13", "property": "piezoelectric response", "method": {"name": "r²SCAN, from the Berry phases and stresses of strained cells, the Born charges and the vibrations at Γ, at 0 K", "program": "dft", "known_error": "In our tests of r²SCAN on three crystals like wurtzite, d₃₃ was 2 to 20% from the measured one, and a soft crystal's coefficients, or those whose electrons' and atoms' parts largely cancel, can be much further off."}, "notes": ["The coefficients are the independent ones of one domain, in Voigt's notation, with x along a and y in the plane of a and b. e is for a held strain, and d for a free crystal. Both change sign in the inverted crystal.", "The remaining notes are on the crystal's structure and ground state.", "The gap in r²SCAN is typically 20 to 30% too narrow, by our tests."], "caution": "Some of these results are doubtful; see the notes after them.", "structure": {"cell": {"a": 6.936}, "sites": [["Rb", "4a", 0.1079, 0.1079, 0.1079], ["Mg", "4a", 0.39, 0.39, 0.39], ["B", "4a", 0.8531, 0.8531, 0.8531], ["O", "12b", 0.0002, 0.347, 0.7797]], "relaxed_in": "r²SCAN", "starting_structure": "a calculated one from the Materials Project"}, "values": {"largest_longitudinal_e_C_per_m2": 0.01, "largest_longitudinal_d_pC_per_N": 0.2, "largest_shear_d_pC_per_N": 0.4, "size_of_hydrostatic_d_pC_per_N": 0.0, "largest_longitudinal_g_mV_m_per_N": 4.7, "largest_thickness_coupling_k2_percent": 0.0, "largest_shear_thickness_coupling_k2_percent": 0.0, "largest_clamped_film_e31f_C_per_m2": 0.01, "largest_harvesting_figure_GPa": 0.0, "e_C_per_m2": {"e14": -0.01}, "d_pC_per_N": {"d14": -0.4}, "elastic_constants_GPa": {"C11": 93.0, "C12": 46.6, "C44": 30.4}}, "ground_state": {"method": "r²SCAN", "program": "dft", "energy_above_hull_meV_per_atom": 0, "magnetic_order": "none"}, "notes_on_the_results": {"notes": ["The longitudinal e is largest in size along [111], at −0.01 C/m². Of that, −0.06 comes from the electrons with the atoms held, and +0.05 from the atoms' shifts.", "A plate's most nearly longitudinal thickness vibration has a coupling k² of under 0.1%, however the plate is cut. A shear thickness vibration's k² is under 0.1% in any cut.", "In a film that its substrate holds in the plane, the transverse coefficient e₃₁,f, which is the charge on its faces for a stretch in the plane, is up to 0.01 C/m² in size, with the film's normal along (x, y, z) = (0.50, 0.50, 0.71). The harvesting figure e₃₁,f²/ε is under 0.1 GPa.", "In size, the largest longitudinal d is 0.2 pC/N, along [111]. The largest voltage coefficient g of a plate with electrodes on its faces, which is d over the free crystal's permittivity, both along its normal, is 4.7 mV m/N, along [111]. The largest shear coefficient of any cut is 0.4 pC/N in size, with the field along [001], and the shear in the plane normal to the field. The crystal isn't polar, so an equal pressure on all sides gives no polarisation.", "No total e here reaches 0.1 C/m², and two programs' values can differ by 0.02 C/m², so e and the figures that follow from it are rough."]}, "run_times": {"this_property": ["r²SCAN DFPT Γ-point phonons, permittivity and Born charges with their ground state (24 atoms, 32 k-points, further k-points of its own for the field's response): 34 s on 16 vCPUs (AMD EPYC).", "r²SCAN single point with Berry-phase polarisation, 3 runs (24 atoms, 4×4×4 k-mesh): 15 to 31 s each on 4 vCPUs (AMD EPYC), summing to 77 s.", "Together these used 14 vCPU-minutes."]}}